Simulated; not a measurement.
{"formula": "K3AlBr6", "space_group": "Cmc2_1", "property": "relaxed structure and formation energy", "method": {"name": "r²SCAN+rVV10", "program": "dft"}, "notes": ["The hull is built from a list of measured and predicted phases of these elements, in the same method. Most of those were relaxed by a learned potential and then loosely by DFT, which in a few left the potential's cell as it was.", "A label such as K1 counts that element's sites, in the structure's order.", "The formation energy is relative to bcc K, fcc Al and solid Br₂.", "The gap of a halide in r²SCAN+rVV10 is typically 25 to 35% too narrow, by our tests."], "caution": "Some of these results are doubtful; see the notes after them.", "values": {"formation_energy_eV_per_atom": -1.659, "energy_above_hull_meV_per_atom": 76, "cohesive_energy_eV_per_atom": 3.2, "band_gap_eV": 3.77, "gap_is_direct": false, "least_direct_gap_eV": 3.79, "density_g_per_cm3": 2.89, "volume_Å3_per_atom": 35.78, "magnetic_order": "none", "dimensions_of_bonding": 3, "is_polar": true, "nearest_neighbours_Å": {"Al–Br": 2.3, "K–Br": 3.12}, "neighbours": {"K1": "6 Br (2 at 3.15, 2 at 3.23 and 2 at 3.41 Å) [KBr₆ trigonal prism]", "K2": "7 Br at 3.12 to 3.60 Å", "Al": "4 Br (1 at 2.30, 2 at 2.31 and 1 at 2.34 Å) [AlBr₄ tetrahedron, angles 105 to 113°]", "Br1": "1 Al at 2.30 Å and 2 K at 3.50 Å", "Br2": "1 Al at 2.34 Å and 4 K (2 at 3.49 and 2 at 3.60 Å)", "Br3": "1 Al at 2.31 Å and 3 K (1 at 3.32, 1 at 3.41 and 1 at 3.46 Å)", "Br4": "4 K at 3.12 to 3.23 Å"}, "lowest_mixture_of_other_formulas": [{"formula": "KAlBr4", "space_group": "Pnna", "share_of_atoms": 0.6, "formation_energy_eV_per_atom": -1.573, "structure_is_by_analogy": true}, {"formula": "KBr", "space_group": "Fm-3m", "share_of_atoms": 0.4, "formation_energy_eV_per_atom": -1.979, "structure_is_from": "the Materials Project"}], "energy_above_that_mixture_meV_per_atom": 76}, "structure": {"cell": {"a": 12.873, "b": 15.21, "c": 7.31}, "sites": [["K", "4a", 0, 0.0595, 0], ["K", "8b", 0.1932, 0.4043, 0.1526], ["Al", "4a", 0, 0.3032, 0.723], ["Br", "4a", 0, 0.2986, 0.4084], ["Br", "4a", 0, 0.4479, 0.8308], ["Br", "8b", 0.1429, 0.2344, 0.8508], ["Br", "8b", 0.1739, 0.0612, 0.3035]], "relaxed_in": "r²SCAN+rVV10", "before_relaxation": {"source": "a calculated one from the Alexandria database", "space_group": "Cmc2_1", "cell": {"a": 13.319, "b": 16.2, "c": 8.076}, "sites": [["K", "4a", 0, 0.0634, 0], ["K", "8b", 0.2129, 0.3996, 0.0922], ["Al", "4a", 0, 0.3071, 0.7234], ["Br", "4a", 0, 0.3112, 0.4377], ["Br", "4a", 0, 0.4394, 0.8405], ["Br", "8b", 0.1404, 0.2372, 0.8286], ["Br", "8b", 0.1676, 0.037, 0.2833]]}}, "notes_on_the_results": {"notes": ["DFT reaches this structure both by itself and after a learned potential has taken the relaxation's first steps. No distortion of lower symmetry was looked for, except any that an order of spins or orbitals brings, so the crystal may be unstable against one.", "The crystal's relaxation moved far from the starting structure.", "Another structure of this formula, one from the Materials Project in space group Fm-3m, lies 30 meV per atom above the crystal.", "No moments survive from a start with parallel spins.", "The band gap is indirect, from the zone-boundary point k = (0, 1, 0) to Γ. The least direct gap lies at Γ. Here k is in the reciprocal axes of the conventional cell."], "on_the_method": {"known_error": "On compounds with a large volume per atom in our tests, it missed measured formation enthalpies by 0.06 eV per atom and volumes by 1.7% on average. Its competing phases and elements may have used any of our builds. Put on one zero, their energies agreed within 0.13 meV per atom in nine of ten, but about one magnetic run in fifty ended in another state."}}, "run_times": {"relaxation_and_ground_state": ["The learned potential PET-MAD, first guess at the structure, which DFT may not use (20 atoms): 13 s on 4 vCPUs (AMD EPYC).", "r²SCAN+rVV10 single point, 2 runs (20 atoms, spin-polarised): 19 s (16 k-points) and 20 s (3×3×3 k-mesh) on 16 vCPUs (Intel Xeon).", "r²SCAN+rVV10 relaxation, 4 runs (20 atoms): from 9 s (8 k-points, 2 steps) to 26 s (3×3×3 k-mesh, 8 steps) on 16 vCPUs (Intel Xeon), summing to 71 s.", "r²SCAN+rVV10 single point with band energies, 2 runs (20 atoms, 16 k-points): 25 s (bands at 47 k-points) and 26 s (bands at 16 k-points) on 16 vCPUs (Intel Xeon).", "Together these used 44 vCPU-minutes."]}}